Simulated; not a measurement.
{"material": "Pb(111) on TaN-ended Ta₂N(10−11) (ε-Fe₂N structure)", "family": "metal films on conducting carbides and nitrides", "design": {"metal": "Pb(111)", "substrate": "Ta2N(10-11):TaN"}, "interface": "Pb(111) on TaN-ended Ta₂N(10−11) (ε-Fe₂N structure)", "metal_structure": "fcc", "model": "A clean film on a clean face, at 0 K. It is strained to a common cell with at least six of its atoms to a layer, and never to a smaller one or a multiple of that, even where the two lattices match, so it usually meets the face at many different sites. The work of adhesion is the work to part them, or twice the metal's surface energy if that is less. The contact angle follows from it by the Young–Dupré equation.", "method": "r²SCAN+rVV10 with PAW at 450 eV, in the DFT code. The learned potential PET-MAD searched for the face's reconstruction and the film's placing, and DFT relaxed the lowest that it found, with the ceramic's lower half held and the film's outer layers rigid. There is no dipole correction. Each material's crystal and surface energy, and an insulator's band edges, were calculated once beforehand, and aren't among this design's timed runs.", "check_against_measurements": {"summary": "The work of adhesion was compared with published wetting, mostly read at second hand (Samsonov 1980, Xiao 1996, Nicholas 1998, Frage 2002, and others). Nearly all is of liquid drops, whose works were divided by 0.78, the median ratio of the liquids' measured tensions to the calculated surface energies. Only six pairs on these crystals were scored, too few for a verdict. Changes between Ag, Cu, Co and Ni on TiN were 0.89 J/m² off, against 1.68 for predicting none. The one change of substrate was 2.7 J/m² off, against a single doubtful angle for Co on ZrN, so the least change is supported only for a change of metal. On TiN and TiC, Ag, Cu, Co and Sn came out 0.5 to 1.2 J/m² too high. Pairs that reacted in the laboratory or were disputed were left out, though some are allowed here, such as Co on TiC. The angle was not scored, and the height is unchecked. Those six are all on the rock salt structure. Two that were found later, Cu on Mo₂C and Ag on Ti₂SnC, were missed by 0.1 and 0.2 J/m². The second was calculated to wet fully, so its value is just twice silver's surface energy. The other structures are unchecked, as are films of Sb, Bi and compounds.", "properties": {"work of adhesion": {"bar": "missed, with an error in a change of 1.30 J/m² where at most 0.45 was allowed, on 4 independent changes where 8 were needed", "least_change_taken_as_resolved": "1.5 J/m²"}}}, "warnings": ["This face's ending names its highest atoms, or an ionic crystal's highest cation, which needn't make up its whole outer plane."], "work_of_adhesion_J_per_m2": 0.93, "work_to_part_J_per_m2": 1.5, "work_to_part_before_sides_relax_J_per_m2": 1.93, "work_to_part_by_PET_MAD_J_per_m2": 1.22, "given_back_as_sides_relax_J_per_m2": {"film": 0.24, "ceramic": 0.19}, "contact_angle_degrees": 0, "metal_surface_energy_J_per_m2": 0.47, "ceramic_surface_energy_mean_of_both_faces_J_per_m2": 3.28, "first_layer_above_highest_ceramic_atom_angstrom": 2.23, "first_layer_to_nearest_ceramic_atom": {"Pb–Ta": {"least_angstrom": 2.92, "mean_angstrom": 3.11, "film_atoms": 10, "film_atoms_near_the_least": 10, "near_means_within_angstrom": 0.35}, "Pb–N": {"least_angstrom": 2.59, "mean_angstrom": 3.25, "film_atoms": 10, "film_atoms_near_the_least": 1, "near_means_within_angstrom": 0.35}}, "in_the_top_angstrom_of_a_cell_of_the_bare_face": "2 N and 2 Ta", "area_angstrom2": 106.4, "film_principal_strains": [0.0327, -0.0308], "angle_as_laid_between_film_shortest_in_plane_bond_and_face_shortest_repeat_degrees": 11.1, "k_mesh": [4, 2, 1], "crystals": ["Ta₂N is indexed in P-31m, with a = 5.279 Å, c = 4.921 Å, as DFT relaxed it. It started from the Materials Project's entry mp-1079438, which PET-MAD relaxed first."], "structure_relaxed_by_PET_MAD": {"cell_angstrom": [[-5.286, 4.913, 0.0], [-11.078, -9.826, 0.0], [0.0, 0.0, 31.363]], "elements": ["Ta", "Ta", "Ta", "Ta", "Ta", "Ta", "Ta", "Ta", "Ta", "N", "N", "N", "Ta", "Ta", "Ta", "N", "N", "N", "Ta", "Ta", "Ta", "N", "N", "N", "Ta", "Ta", "Ta", "Ta", "Ta", "Ta", "Ta", "Ta", "Ta", "Ta", "Ta", "Ta", "N", "N", "N", "Ta", "Ta", "Ta", "N", "N", "N", "Ta", "Ta", "Ta", "N", "N", "N", "Ta", "Ta", "Ta", "Ta", "Ta", "Ta", "Ta", "Ta", "Ta", "Ta", "Ta", "Ta", "N", "N", "N", "Ta", "Ta", "Ta", "N", "N", "N", "Ta", "Ta", "Ta", "N", "N", "N", "Ta", "Ta", "Ta", "Pb", "Pb", "Pb", "Pb", "Pb", "Pb", "Pb", "Pb", "Pb", "Pb", "Pb", "Pb", "Pb", "Pb", "Pb", "Pb", "Pb", "Pb", "Pb", "Pb", "Pb", "Pb", "Pb", "Pb", "Pb", "Pb", "Pb", "Pb", "Pb", "Pb", "Pb", "Pb", "Pb", "Pb", "Pb", "Pb", "Pb", "Pb", "Pb", "Pb"], "positions_angstrom": [[-9.356, -3.283, 5.5], [-11.287, -8.196, 5.5], [-7.426, 1.63, 5.5], [-11.977, -2.789, 5.998], [-2.83, 2.124, 5.998], [-4.76, -2.789, 5.998], [-9.0, -5.879, 6.497], [-5.138, 3.947, 6.497], [-7.069, -0.966, 6.497], [-6.941, -5.761, 6.634], [-14.158, -5.761, 6.634], [-5.01, -0.848, 6.634], [-10.133, -0.786, 6.986], [-12.064, -5.699, 6.986], [-2.916, -0.786, 6.986], [-8.636, -2.254, 7.172], [-10.567, -7.167, 7.172], [-6.705, 2.659, 7.172], [-14.401, -3.817, 7.468], [-5.253, 1.096, 7.468], [-7.184, -3.817, 7.468], [-12.257, -3.701, 7.834], [-3.11, 1.212, 7.834], [-5.041, -3.701, 7.834], [-10.11, -3.59, 8.128], [-12.04, -8.503, 8.128], [-8.179, 1.324, 8.128], [-12.45, -1.741, 8.697], [-14.381, -6.654, 8.697], [-5.233, -1.741, 8.697], [-8.184, -1.52, 9.16], [-10.115, -6.433, 9.16], [-6.253, 3.393, 9.16], [-12.456, -4.559, 9.782], [-3.309, 0.354, 9.782], [-5.24, -4.559, 9.782], [-10.319, -4.453, 10.05], [-1.171, 0.46, 10.05], [-8.388, 0.46, 10.05], [-15.389, -4.342, 10.333], [-6.242, 0.57, 10.329], [-8.175, -4.349, 10.325], [-6.687, -5.858, 10.638], [-13.903, -5.848, 10.648], [-4.753, -0.94, 10.639], [-10.524, -2.496, 10.956], [-12.464, -7.406, 10.97], [-3.304, -2.495, 10.959], [-8.384, -2.415, 11.176], [-10.321, -7.316, 11.179], [-6.455, 2.5, 11.182], [-8.186, -7.157, 11.441], [-4.323, 2.67, 11.438], [-6.248, -2.256, 11.411], [-8.541, -0.459, 11.995], [-10.484, -5.36, 11.999], [-1.335, -0.45, 11.979], [-6.269, -5.082, 12.605], [-13.497, -5.058, 12.618], [-4.352, -0.145, 12.6], [-8.56, -3.295, 13.214], [-10.495, -8.178, 13.21], [-6.616, 1.643, 13.199], [-13.627, -3.102, 13.437], [-4.469, 1.793, 13.456], [-6.374, -3.136, 13.392], [-11.492, -3.116, 13.656], [-2.348, 1.785, 13.661], [-4.256, -3.156, 13.646], [-10.016, -4.64, 13.95], [-0.874, 0.266, 13.934], [-8.026, 0.261, 13.96], [-8.48, -6.091, 14.245], [-4.632, 3.734, 14.191], [-6.53, -1.213, 14.167], [-11.626, -1.188, 14.486], [-13.612, -6.117, 14.492], [-4.46, -1.214, 14.456], [-9.61, -1.012, 14.706], [-11.575, -5.883, 14.725], [-2.444, -1.011, 14.648], [-18.932, -1.408, 17.21], [-16.05, -3.56, 16.411], [-17.015, -7.129, 16.814], [-19.348, -4.632, 17.289], [-20.412, -8.269, 16.809], [-20.889, -11.516, 17.566], [-22.869, -5.36, 17.171], [-23.82, -8.45, 16.222], [-12.44, -3.383, 16.714], [-15.075, -0.592, 17.194], [-17.186, 0.396, 19.997], [-14.546, -2.159, 19.929], [-15.162, -5.554, 20.145], [-17.75, -3.116, 20.028], [-18.362, -6.548, 19.973], [-19.11, -9.889, 20.052], [-21.018, -4.11, 20.115], [-21.695, -7.462, 19.759], [-22.482, -10.839, 20.2], [-24.976, -8.426, 20.02], [-10.558, -2.872, 23.002], [-13.2, -0.416, 23.002], [-13.83, -3.855, 23.002], [-16.473, -1.398, 23.002], [-17.103, -4.838, 23.002], [-17.733, -8.277, 23.002], [-19.746, -2.381, 23.002], [-20.376, -5.82, 23.002], [-21.006, -9.26, 23.002], [-23.649, -6.803, 23.002], [-18.445, -0.907, 25.863], [-15.802, -3.364, 25.863], [-16.432, -6.803, 25.863], [-19.075, -4.346, 25.863], [-19.705, -7.786, 25.863], [-20.335, -11.225, 25.863], [-22.348, -5.329, 25.863], [-22.978, -8.768, 25.863], [-12.53, -2.381, 25.863], [-15.172, 0.075, 25.863]]}, "structure_relaxed_by_DFT": {"cell_angstrom": [[-5.286, 4.913, 0.0], [-11.078, -9.826, 0.0], [0.0, 0.0, 31.363]], "elements": ["Ta", "Ta", "Ta", "Ta", "Ta", "Ta", "Ta", "Ta", "Ta", "N", "N", "N", "Ta", "Ta", "Ta", "N", "N", "N", "Ta", "Ta", "Ta", "N", "N", "N", "Ta", "Ta", "Ta", "Ta", "Ta", "Ta", "Ta", "Ta", "Ta", "Ta", "Ta", "Ta", "N", "N", "N", "Ta", "Ta", "Ta", "N", "N", "N", "Ta", "Ta", "Ta", "N", "N", "N", "Ta", "Ta", "Ta", "Ta", "Ta", "Ta", "Ta", "Ta", "Ta", "Ta", "Ta", "Ta", "N", "N", "N", "Ta", "Ta", "Ta", "N", "N", "N", "Ta", "Ta", "Ta", "N", "N", "N", "Ta", "Ta", "Ta", "Pb", "Pb", "Pb", "Pb", "Pb", "Pb", "Pb", "Pb", "Pb", "Pb", "Pb", "Pb", "Pb", "Pb", "Pb", "Pb", "Pb", "Pb", "Pb", "Pb", "Pb", "Pb", "Pb", "Pb", "Pb", "Pb", "Pb", "Pb", "Pb", "Pb", "Pb", "Pb", "Pb", "Pb", "Pb", "Pb", "Pb", "Pb", "Pb", "Pb"], "positions_angstrom": [[-9.356, -3.283, 5.5], [-11.287, -8.196, 5.5], [-7.426, 1.63, 5.5], [-11.977, -2.789, 5.998], [-2.83, 2.124, 5.998], [-4.76, -2.789, 5.998], [-9.0, -5.879, 6.497], [-5.138, 3.947, 6.497], [-7.069, -0.966, 6.497], [-6.941, -5.761, 6.634], [-14.158, -5.761, 6.634], [-5.01, -0.848, 6.634], [-10.133, -0.786, 6.986], [-12.064, -5.699, 6.986], [-2.916, -0.786, 6.986], [-8.636, -2.254, 7.172], [-10.567, -7.167, 7.172], [-6.705, 2.659, 7.172], [-14.401, -3.817, 7.468], [-5.253, 1.096, 7.468], [-7.184, -3.817, 7.468], [-12.257, -3.701, 7.834], [-3.11, 1.212, 7.834], [-5.041, -3.701, 7.834], [-10.11, -3.59, 8.128], [-12.04, -8.503, 8.128], [-8.179, 1.324, 8.128], [-12.45, -1.741, 8.697], [-14.381, -6.654, 8.697], [-5.233, -1.741, 8.697], [-8.184, -1.52, 9.16], [-10.115, -6.433, 9.16], [-6.253, 3.393, 9.16], [-12.456, -4.559, 9.782], [-3.309, 0.354, 9.782], [-5.24, -4.559, 9.782], [-10.319, -4.453, 10.05], [-1.171, 0.46, 10.05], [-8.388, 0.46, 10.05], [-15.387, -4.34, 10.305], [-6.24, 0.568, 10.301], [-8.176, -4.347, 10.3], [-6.698, -5.873, 10.617], [-13.914, -5.868, 10.623], [-4.763, -0.956, 10.612], [-10.527, -2.5, 10.946], [-12.459, -7.407, 10.952], [-3.305, -2.494, 10.941], [-8.394, -2.417, 11.163], [-10.329, -7.331, 11.176], [-6.461, 2.498, 11.164], [-8.189, -7.172, 11.429], [-4.326, 2.654, 11.419], [-6.251, -2.267, 11.399], [-8.561, -0.467, 11.972], [-10.493, -5.373, 11.985], [-1.348, -0.454, 11.966], [-6.316, -5.095, 12.586], [-13.534, -5.081, 12.604], [-4.381, -0.176, 12.586], [-8.568, -3.305, 13.177], [-10.503, -8.182, 13.194], [-6.625, 1.638, 13.16], [-13.649, -3.121, 13.396], [-4.501, 1.778, 13.413], [-6.398, -3.14, 13.351], [-11.514, -3.132, 13.605], [-2.372, 1.769, 13.602], [-4.276, -3.149, 13.588], [-10.011, -4.639, 13.931], [-0.88, 0.263, 13.916], [-8.023, 0.266, 13.928], [-8.478, -6.097, 14.217], [-4.656, 3.725, 14.168], [-6.544, -1.208, 14.122], [-11.642, -1.231, 14.459], [-13.626, -6.167, 14.448], [-4.476, -1.23, 14.438], [-9.621, -1.014, 14.596], [-11.569, -5.906, 14.629], [-2.455, -1.026, 14.581], [-19.002, -1.289, 17.039], [-15.96, -3.498, 16.384], [-17.05, -7.112, 16.792], [-19.354, -4.508, 17.144], [-20.249, -8.32, 16.741], [-20.895, -11.496, 17.434], [-22.727, -5.4, 17.088], [-23.883, -8.408, 16.138], [-12.534, -3.276, 16.658], [-15.207, -0.474, 17.174], [-17.234, 0.526, 19.751], [-14.576, -2.117, 19.83], [-15.202, -5.46, 19.985], [-17.781, -3.044, 19.829], [-18.383, -6.425, 19.856], [-19.084, -9.848, 19.874], [-21.06, -4.002, 19.946], [-21.607, -7.451, 19.569], [-22.428, -10.807, 20.066], [-24.842, -8.433, 19.797], [-10.585, -2.9, 22.768], [-13.228, -0.443, 22.768], [-13.858, -3.882, 22.768], [-16.501, -1.426, 22.768], [-17.131, -4.865, 22.768], [-17.76, -8.304, 22.768], [-19.774, -2.409, 22.768], [-20.404, -5.848, 22.768], [-21.033, -9.287, 22.768], [-23.676, -6.83, 22.768], [-18.473, -0.935, 25.628], [-15.83, -3.391, 25.628], [-16.46, -6.83, 25.628], [-19.103, -4.374, 25.628], [-19.732, -7.813, 25.628], [-20.362, -11.252, 25.628], [-22.376, -5.356, 25.628], [-23.005, -8.796, 25.628], [-12.557, -2.408, 25.628], [-15.2, 0.048, 25.628]]}, "work_of_adhesion_is_capped": "The calculated work to part is larger than the metal's own work of cohesion, so the work of adhesion is the latter. The work to part is the interface's, and a margin of under about 0.1 J/m² doesn't settle which would break first.", "run_times": ["search of a film's placings with PET-MAD (121 atoms): 53 s on 16 vCPUs (Intel Xeon).", "r²SCAN+rVV10 relaxation of a slab, 5 runs (40 to 121 atoms): 104 to 394 s each on 16 vCPUs (AMD EPYC, Intel Xeon)."]}